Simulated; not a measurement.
{"formula": "HfTi2Pd9", "space_group": "P4/mmm", "property": "orbital make-up of the electronic states", "method": {"name": "r²SCAN, with Löwdin's projections of the states", "program": "our DFT code", "known_error": "In our tests on 61 crystals, our DFT code and VASP agreed within 0.05 eV on a centre and 1 point on a share nine times in ten, but another choice of orbitals often changes a share by 10 to 60% of itself, and typically moves a centre by 0.1 eV, or by 0.3 for an early metal's d and 0.7 for a metal's p."}, "notes": ["Our DFT code projects the states on free atoms' orbitals, made orthogonal by Löwdin's method, and our own script averages over energy, so counts and shares are approximate.", "A shell's centre is the mean energy of the middle 80% of its filled states, over all its element's atoms, and its marks are the means around their 10% and 90% points. Its count includes its share of the bonds, so a formally empty shell has one too.", "Energies are from the Fermi level, and states are counted down to −12 eV, or −17 for Hf 5d and Ti 3d. A shell may have gaps between its marks, so its centre is a mean and needn't be a level. Weight in a distant band can pull a mark far out, and the centre too.", "Densities of states are of both spins, and are converged to about 5%, except beside narrow peaks and in dips. Those at the Fermi level are averaged over about 0.1 eV, so beside a steep edge they take in its tail.", "The rest of the states lies in shells that aren't named, such as most elements' outer s, or in no orbital, as between the atoms. Most metals' empty p shells aren't projected on, so their neighbours' counts and shares take in part of that weight.", "These states are calculated without spin–orbit coupling, which would split Hf 5d."], "caution": "The crystal's structure or ground state is in some doubt; see the notes after the results.", "structure": {"cell": {"a": 3.926, "c": 11.755}, "sites": [["Hf", "1a", 0, 0, 0], ["Ti", "2g", 0, 0, 0.3366], ["Pd", "1c", 0.5, 0.5, 0], ["Pd", "2e", 0, 0.5, 0.5], ["Pd", "2h", 0.5, 0.5, 0.3357], ["Pd", "4i", 0, 0.5, 0.1715]], "relaxed_in": "r²SCAN", "starting_structure": "a calculated one from the Alexandria database"}, "values": {"filled_shells": {"Hf 5d": {"electrons_per_atom": 2.7, "centre_eV": -4.01, "lower_mark_eV": -6.1, "upper_mark_eV": -1.5}, "Ti 3d": {"electrons_per_atom": 2.7, "centre_eV": -3.14, "lower_mark_eV": -5.6, "upper_mark_eV": -0.9}, "Pd 4d": {"electrons_per_atom": 9.3, "centre_eV": -3.92, "lower_mark_eV": -5.7, "upper_mark_eV": -2.0}}, "states_at_the_fermi_level_per_eV_per_atom": 0.28, "mean_states_per_eV_per_atom_in_ranges_from_the_fermi_level": {"−1.5 to 0 eV": 0.38, "−0.3 to 0 eV": 0.11, "0 to 0.3 eV": 1.29, "0 to 1.5 eV": 1.28}, "shares_at_the_fermi_level_percent": {"Ti 3d": 70, "Pd 4d": 16, "Hf 5d": 4, "the rest": 11}, "states_at_the_fermi_level_per_eV_per_atom_of_its_element": {"Hf 5d": 0.14, "Ti 3d": 1.17, "Pd 4d": 0.058}}, "ground_state": {"method": "r²SCAN", "program": "our DFT code", "energy_above_hull_meV_per_atom": 12, "magnetic_order": "ferromagnetic", "kind_of_order_is_decided_in_this_method": false}, "notes_on_the_results": {"notes": ["Within 1.5 eV of the Fermi level the density of states, per eV and atom and averaged over about 0.1 eV, is highest (2.14) at +0.30 eV. It stays above half of that from +0.12 to +1.13 eV. Within 1.5 eV of the Fermi level it is lowest (0.064) at −0.35 eV.", "The remaining notes are on the crystal's structure and ground state.", "The magnetic order is undecided, since no order with opposed spins was tried. DFT often gives a metal weak moments that the real one lacks, so this one's may not be real."]}, "run_times": {"this_property": ["Our DFT code, r²SCAN single point with density of states (12 atoms, 243 k-points, 1,734-point k-mesh for the density of states, spin-polarised): 43 s on 16 vCPUs (AMD EPYC)."]}}